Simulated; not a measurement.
{"formula": "PdPtAu2", "space_group": "R3m", "property": "Mössbauer parameters", "of": {"nucleus": "197Au"}, "method": {"name": "r²SCAN", "program": "dft", "known_error": "Those of linear gold(I) were 11 to 38% too small, and those of square-planar gold(III) up to 1.9 mm/s off, most of all where the measured one is near zero."}, "notes": ["Spin–orbit coupling is left out, which can move the gradients at and beside Pt and Au. In our tests it moved some heavy elements' by next to nothing, and Bi's in Bi₂Se₃ by over half."], "values": {"sites": {"Au1": {"isomer_shift_mm_per_s": null, "quadrupole_splitting_mm_per_s": -0.19, "Vzz_1e21_V_per_m2": -1.79, "asymmetry": 0, "Vzz_axis": "along c"}, "Au2": {"isomer_shift_mm_per_s": null, "quadrupole_splitting_mm_per_s": -0.14, "Vzz_1e21_V_per_m2": -1.3, "asymmetry": 0, "Vzz_axis": "along c"}}}, "structure": {"cell": {"a": 2.823, "c": 28.283}, "sites": [["Pd", "3a", 0, 0, 0], ["Pt", "3a", 0, 0, 0.1672], ["Au", "3a", 0, 0, 0.5844], ["Au", "3a", 0, 0, 0.7495]], "relaxed_in": "r²SCAN", "starting_structure": "a calculated one from the Alexandria database"}, "ground_state": {"method": "r²SCAN", "program": "dft", "energy_above_hull_meV_per_atom": 67, "magnetic_order": "none"}, "notes_on_the_results": {"notes": ["The parameters are for atoms at rest. Velocities are for the γ ray of 77.3 keV. The splitting has the sign of eQVzz, for the ground level's tabulated quadrupole moment Q of +547 mb (Stone, IAEA, INDC(NDS)-0833, 2021). A site's number counts its element's sites in the structure's order.", "At Au1 the isomer shift comes out as −0.58 mm/s.", "At Au2 the isomer shift comes out as −0.63 mm/s.", "By Löwdin's projections in the DFT code, Au1's d orbitals hold 9.74 electrons, and dxy + dx²−y² − (dxz + dyz)/2 − dz² is +0.01, with z along the axis of Vzz; Au2's d orbitals hold 9.74 electrons, and dxy + dx²−y² − (dxz + dyz)/2 − dz² is +0.01, with z along the axis of Vzz. These counts move charge from anions to cations, so they compare only between sites with like neighbours, and to about 0.03 electron. A positive imbalance makes Vzz more positive, but uneven p orbitals, which aren't counted, often outweigh it.", "The isomer shift is against a source in Pt, from the density at the nucleus by a straight line that is fitted to the measured shifts of 12 sites. It misses those by nearly a fifth of their range, so the shift isn't given as a value."]}, "run_times": {"this_property": ["r²SCAN single point with electric field gradients (4 atoms, 16,000 k-points): 3.2 min on 4 vCPUs (Intel Xeon).", "r²SCAN single point with electric field gradients on a coarser k-mesh as a check (4 atoms, 6,912 k-points): 43 s on 4 vCPUs (Intel Xeon).", "r²SCAN single point (4 atoms, 3,456 k-points): 63 s on 4 vCPUs (Intel Xeon).", "Together these used 20 vCPU-minutes."]}}